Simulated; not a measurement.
{"formula": "Y3Pd4", "space_group": "R-3", "property": "pair of antisites", "of": {"defect": "Pd and Y on each other's sites", "charge": 0}, "method": {"name": "r²SCAN supercell, relaxed in a fixed cell", "program": "dft", "known_error": "It wasn't checked against measurement; in our tests larger cells changed it by up to 0.52 eV, and may change it by more where the two atoms aren't neighbours or leave their sites."}, "notes": ["Two nearby atoms of unlike elements, from among Pd and Y, were exchanged in a supercell of 56 atoms that repeats every 10.8 Å, and all atoms were relaxed in the fixed cell.", "An element's sites are numbered in the order in which the structure lists them."], "structure": {"cell": {"a": 13.205, "c": 5.725}, "sites": [["Y", "18f", 0.0406, 0.21, 0.2368], ["Pd", "3a", 0, 0, 0], ["Pd", "3b", 0, 0, 0.5], ["Pd", "18f", 0.0523, 0.2707, 0.7216]], "relaxed_in": "r²SCAN", "starting_structure": "a calculated one from the Materials Project"}, "values": {"energy_to_exchange_two_nearby_atoms_eV": 1.85}, "ground_state": {"method": "r²SCAN", "program": "dft", "energy_above_hull_meV_per_atom": 0, "magnetic_order": "none"}, "notes_on_the_results": {"notes": ["The cheapest pair that stays exchanged is Pd2–Y (2.96 Å), whose exchange takes 1.85 eV.", "The mean distance to the atoms that were nearest to each site goes from 2.94 to 3.30 Å with Y on Pd2's site (3 Pd and 5 Y, which end at 2.64 to 4.02 Å) and from 2.97 to 3.05 Å with Pd on Y's site (7 Pd and 1 Y, which end at 2.64 to 3.73 Å). Those atoms are each site's nearest before the swap, and needn't be so afterwards. The distances that shorten by 0.4 Å or more, to under 3.6 Å, are 3 Pd–Y from 3.51 to 2.87 Å, 1 Pd–Y from 3.52 to 2.95 Å, 1 Pd–Y from 3.88 to 3.17 Å, 1 Pd–Pd from 3.33 to 2.75 Å and 1 Pd–Y from 3.72 to 3.31 Å. In all, 1 Pd and 1 Y move by 0.9 to 1.1 Å.", "A learned potential (PET-OMat) gave DFT its first guesses, and found no other low minimum by pushing the atoms around this pair, leaving aside any in which it goes back. Also relaxed: Pd3–Y (2.87 Å), 0.50 eV higher; Pd3–Y (3.04 Å), 0.92 eV higher; Pd3–Y (2.99 Å), 1.09 eV higher; Pd1–Y (5.06 Å), 2.49 eV higher. Part of that comparison is only on the relaxation's coarser k-points. Pd3–Y (2.85 Å) and Pd1–Y (2.89 Å) don't count, since on relaxing one of the two atoms goes back to its own site. A further pair was relaxed only with that potential, which puts Pd3–Y (3.13 Å) higher, though it can misrank them."]}, "run_times": {"this_property": ["The learned potential PET-OMat, relaxations of a supercell with an antisite pair, 2 runs (56 atoms): 29 s (1 defect position) and 55 s (7 defect positions) on 16 vCPUs.", "r²SCAN relaxation in a fixed cell, 9 runs (56 atoms, 3×3×3 k-mesh): from 72 s (5 steps) to 11 min (14 steps) on 16 vCPUs, summing to 38 min.", "r²SCAN single point, 17 runs: from 40 s (14 atoms, 648 k-points) to 12 min (56 atoms, 162 k-points) on 16 vCPUs, summing to 1.7 h.", "r²SCAN single point (14 atoms, 108 k-points): 31 s on 4 vCPUs (Intel Xeon).", "Together these used 38 vCPU-hours.", "Its runs, timed or not, include those on the perfect crystal."]}}